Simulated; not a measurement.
{"formula": "W3MoSe8", "space_group": "P-6m2", "property": "surface energy and band edges", "of": {"face": "(0 0 0 1)", "terminations": ["Se, with Mo at 1.66 Å beneath it as cut", "Se, with W at 1.66 Å, Se at 3.33 Å, Se at 6.57 Å, W at 8.24 Å, Se at 9.90 Å, Se at 13.15 Å and W at 14.81 Å beneath it as cut"]}, "method": {"name": "r²SCAN+rVV10 on a slab, with HSE06 for the band edges that are marked so", "program": "dft", "known_error": "In our tests on ten faces, ionisation energies were on average 0.4 eV off in HSE06 and 0.8 in r²SCAN, and up to 1.1 and 1.7 too low (MgO), and seven faces' affinities 0.3 and 0.4 eV off on average, and up to 0.9 and 1.2; the surface energy is untested."}, "notes": ["Layers, chains or molecules can stay where they began, with forces under the limit, so the outer atoms' moves are unsure.", "The cut breaks no bond between nearest neighbours.", "The slab's two sides differ, so its energy and stress are their means, and any pair of numbers is in the order of the terminations.", "The slab is bare and stoichiometric. A learned potential (PET-OMat) chose its cut, and r²SCAN+rVV10 relaxed it from the crystal's own positions, with its middle held. A reconstruction may have been missed.", "The values leave out spin–orbit coupling."], "caution": "The crystal's structure or ground state is in some doubt; see the notes after the results.", "values": {"mean_surface_energy_J_per_m2": 0.2, "cleavage_energy_meV_per_A2": 24.8, "ionisation_energy_eV": [5.09, 5.05], "electron_affinity_eV": [4.05, 4.01], "ionisation_energy_hse06_eV": [5.24, 5.21], "electron_affinity_hse06_eV": [3.81, 3.78], "mean_tensile_surface_stress_averaged_over_directions_N_per_m": 0.0, "outer_atoms_move_out_from_slab_middle_A": [{"Se": 0.0}, {"Se": 0.0}]}, "structure": {"cell": {"a": 3.301, "c": 26.271}, "sites": [["W", "1a", 0, 0, 0], ["W", "2h", "1/3", "2/3", 0.2502], ["Mo", "1b", 0, 0, 0.5], ["Se", "2g", 0, 0, 0.1869], ["Se", "2g", 0, 0, 0.3136], ["Se", "2h", "1/3", "2/3", 0.0634], ["Se", "2h", "1/3", "2/3", 0.4369]], "relaxed_in": "r²SCAN+rVV10", "starting_structure": "an ordered model of a disordered alloy, made by putting other elements into a structure from the Materials Project or the Crystallography Open Database and relaxing it with the learned potential PET-OMat", "slab": {"atoms": 24, "thickness_A": 52.5, "surface_cell": {"a": 3.3, "b": 3.3, "gamma": 120.0}}}, "ground_state": {"method": "r²SCAN+rVV10", "program": "dft", "energy_above_hull_meV_per_atom": 1, "magnetic_order": "none"}, "notes_on_the_results": {"notes": ["Another cut of this face gives 0.2 J/m², as the mean of its two sides.", "The remaining notes are on the crystal's structure and ground state.", "At its size, the gap in r²SCAN+rVV10 is typically 20 to 40% too narrow, by our tests, and can be under half the real one."]}, "run_times": {"this_property": ["The learned potential PET-OMat, first guess at the structure, which DFT may not use (12 atoms): 10 s on 4 vCPUs (AMD EPYC).", "The learned potential PET-OMat, screening and relaxations of candidate slabs, 2 runs: 2.5 min (at most 176 atoms, 1 face) and 3.5 min (at most 128 atoms, 14 faces) on 16 vCPUs.", "r²SCAN+rVV10 single point, 9 runs: from 8 s (12 atoms, 16 k-points, cell with vacuum) to 39 s (24 atoms, 49 k-points, cell with vacuum) on 4 vCPUs (AMD EPYC), summing to 3.3 min.", "r²SCAN+rVV10 relaxation in a fixed cell, 2 runs (12 atoms, 25 k-points, cell with vacuum): 14 s (4 steps) and 15 s (3 steps) on 4 vCPUs (AMD EPYC).", "r²SCAN+rVV10 relaxation in a fixed cell, 2 runs (24 atoms, 25 k-points, cell with vacuum, 2 steps): 11 to 12 s each on 16 vCPUs (AMD EPYC).", "r²SCAN+rVV10 single point with band energies, 2 runs (24 atoms, 49 k-points, bands at 19 k-points, cell with vacuum): 26 s each on 16 vCPUs (AMD EPYC).", "r²SCAN+rVV10 single point with band energies, 2 runs (12 atoms, bands at 1 k-point): 11 s (49 k-points) and 12 s (64 k-points) on 4 vCPUs (AMD EPYC).", "HSE06 single point with band energies (12 atoms, 64 k-points, bands at 3 k-points): 41 s on 16 vCPUs (AMD EPYC).", "HSE06 single point, 2 runs (12 atoms, 16 k-points, cell with vacuum): 22 to 30 s each on 16 vCPUs (AMD EPYC).", "Together these used 2.6 vCPU-hours.", "These runs were for 2 cuts of its faces together."]}}